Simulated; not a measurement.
{"formula": "Mg3PtZn", "space_group": "Pmmn", "property": "plasma frequency and Fermi velocity", "method": {"name": "r²SCAN", "program": "The DFT code and BoltzTraP2 26.3.1", "known_error": "In our tests on 28 metals, its plasma frequencies missed the measured ones by 13% in the median and were mostly too high, most of all in the magnets Fe and FeSn, at 1.7 and 2.6 times the measured."}, "notes": ["BoltzTraP2 interpolated the bands from 3492 irreducible k-points. The sums over the Fermi surface are at 300 K, without spin–orbit coupling. The plasma frequency is Drude's, unscreened. All electrons are taken to have one mean free path λ, which isn't calculated. Correlations that make electrons heavier are left out."], "values": {"plasma_frequency_eV": 6.6, "rms_fermi_velocity_1e5_m_per_s": 9.0, "resistivity_times_mean_free_path_1e-16_ohm_m2": 10.7, "lowest_plasma_frequency_eV": 6.18, "highest_plasma_frequency_eV": 6.96, "resistivity_times_mean_free_path_along_best_axis_1e-16_ohm_m2": 9.62, "resistivity_times_mean_free_path_along_worst_axis_1e-16_ohm_m2": 12.3}, "structure": {"origin_choice": 2, "cell": {"a": 4.37, "b": 7.66, "c": 5.5}, "sites": [["Mg", "2a", 0.25, 0.25, 0.242], ["Mg", "4e", 0.25, 0.0564, 0.72], ["Pt", "2b", 0.25, 0.75, 0.4913], ["Zn", "2b", 0.25, 0.75, 0.0361]], "relaxed_in": "r²SCAN", "starting_structure": "a calculated one from the Alexandria database"}, "ground_state": {"method": "r²SCAN", "program": "dft", "energy_above_hull_meV_per_atom": 70, "magnetic_order": "none"}, "notes_on_the_results": {"notes": ["The plasma frequency is 6.96 eV along a, 6.64 along c and 6.18 along b, with a root mean square of 6.60. On their own k-mesh, these sums have 0.38 states per eV and atom at the Fermi level.", "The resistivity times λ is 9.62 × 10⁻¹⁶ Ω m² along a, 10.4 along c and 12.3 along b, with a harmonic mean of 10.7."]}, "run_times": {"this_property": ["r²SCAN single point with band energies, 10 runs (10 atoms, 252 k-points): from 7 s (bands at 84 k-points) to 29 s (bands at 1,746 k-points) on 16 vCPUs (AMD EPYC), summing to 2.5 min.", "BoltzTraP2, band interpolation and Boltzmann transport, 4 runs (10 atoms, 8 bands): from 16 s (84 irreducible k-points) to 28 s (1,287 irreducible k-points) on 4 vCPUs (AMD EPYC), summing to 81 s.", "BoltzTraP2, band interpolation and Boltzmann transport (10 atoms, 8 bands, 3,492 irreducible k-points): 54 s on 32 vCPUs (AMD EPYC).", "Together these used 74 vCPU-minutes."]}}